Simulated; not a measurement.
{"formula": "Y4MgCu3", "space_group": "Pmmm", "property": "relaxed structure and formation energy", "method": {"name": "r²SCAN", "program": "dft", "known_error": "On alloys and other crystals with few anions or none in our tests, it missed measured formation enthalpies by 0.05 eV per atom and volumes by 1.5% on average. Its competing phases and elements may have used any of our builds. Put on one zero, their energies agreed within 0.13 meV per atom in nine of ten, but about one magnetic run in fifty ended in another state."}, "notes": ["A learned potential took the relaxation's first steps, and DFT finished it. No distortion of lower symmetry was looked for, except any that an order of spins or orbitals brings, so the crystal may be unstable against one.", "The hull is built from a list of measured and predicted phases of these elements, in the same method. Most of those were relaxed by a learned potential and then loosely by DFT, which in a few left the potential's cell as it was.", "In our tests the cohesive energies of 22 transition metals missed by 0.4 eV per atom on average, and a compound carries its elements' errors in proportion.", "The states at the Fermi level are averaged over about 0.1 eV.", "A label such as Y1 counts that element's sites, in the structure's order.", "The formation energy is relative to hcp Y (ferromagnetic in r²SCAN, unlike the real metal; the moments lower that metal by about 40 meV per Y atom), hcp Mg and fcc Cu.", "Our list of phases has no other structure of this formula, so none was compared."], "structure": {"cell": {"a": 3.55, "b": 5.034, "c": 9.958}, "sites": [["Y", "1a", 0, 0, 0], ["Y", "1c", 0, 0, 0.5], ["Y", "2r", 0, 0.5, 0.2665], ["Mg", "1f", 0.5, 0.5, 0], ["Cu", "1h", 0.5, 0.5, 0.5], ["Cu", "2s", 0.5, 0, 0.2399]], "relaxed_in": "r²SCAN", "before_relaxation": {"source": "a calculated one from the Alexandria database", "space_group": "Pmmm", "cell": {"a": 3.56, "b": 5.049, "c": 10.015}, "sites": [["Y", "1a", 0, 0, 0], ["Y", "1c", 0, 0, 0.5], ["Y", "2r", 0, 0.5, 0.265], ["Mg", "1f", 0.5, 0.5, 0], ["Cu", "1h", 0.5, 0.5, 0.5], ["Cu", "2s", 0.5, 0, 0.2403]]}}, "values": {"formation_energy_eV_per_atom": -0.15, "energy_above_hull_meV_per_atom": 60, "cohesive_energy_eV_per_atom": 3.88, "band_gap_eV": 0.0, "states_at_fermi_level_per_eV_per_atom": 0.63, "unenhanced_sommerfeld_coefficient_mJ_per_K2_per_mol_of_atoms": 1.48, "density_g_per_cm3": 5.32, "volume_Å3_per_atom": 22.25, "magnetic_order": "none", "dimensions_of_bonding": 3, "is_polar": false, "nearest_neighbours_Å": {"Y–Cu": 2.93, "Y–Mg": 3.08}, "neighbours": {"Y1": "4 Cu at 2.98 Å, 4 Mg at 3.08 Å and 6 Y (2 at 3.55 and 4 at 3.66 Å)", "Y2": "8 Cu (4 at 3.08 and 4 at 3.14 Å) and 6 Y (4 at 3.43 and 2 at 3.55 Å)", "Y3": "6 Cu (2 at 2.93 and 4 at 3.09 Å), 2 Mg at 3.19 Å and 6 Y (2 at 3.43, 2 at 3.55 and 2 at 3.66 Å)", "Mg": "8 Y (4 at 3.08 and 4 at 3.19 Å), 4 Cu at 3.47 Å and 2 Mg at 3.55 Å", "Cu1": "8 Y (4 at 2.93 and 4 at 3.08 Å) [cube]", "Cu2": "8 Y (2 at 2.98, 4 at 3.09 and 2 at 3.14 Å) and 2 Mg at 3.47 Å"}, "shortest_distances_of_other_pairs_Å": {"Cu–Cu": 3.55}, "lowest_mixture_of_other_formulas": [{"formula": "YCu", "space_group": "Pnma", "share_of_atoms": 0.75, "formation_energy_eV_per_atom": -0.242, "structure_is_from": "the Materials Project"}, {"formula": "YMg", "space_group": "Pm-3m", "share_of_atoms": 0.25, "formation_energy_eV_per_atom": -0.112, "structure_is_from": "the Materials Project"}], "energy_above_that_mixture_meV_per_atom": 60}, "notes_on_the_results": {"notes": ["No lower state came from starting with parallel or opposed spins."]}, "run_times": {"relaxation_and_ground_state": ["The learned potential PET-MAD, first guess at the structure, which DFT may not use (8 atoms): 17 s on 4 vCPUs (AMD EPYC).", "r²SCAN single point, 11 runs (8 atoms): from 7 s (192 k-points, light settings) to 21 s (512 k-points) on 4 vCPUs (AMD EPYC), summing to 2.6 min.", "r²SCAN single point, 4 runs (16 atoms, spin-polarised, light settings): from 11 s (105 k-points) to 13 s (90 k-points) on 16 vCPUs (AMD EPYC), summing to 47 s.", "r²SCAN relaxation (8 atoms, 216 k-points, 5 steps): 8 s on 16 vCPUs (AMD EPYC).", "r²SCAN single point with band energies (8 atoms, 252 k-points, bands at 240 k-points): 6 s on 16 vCPUs (AMD EPYC).", "Together these used 28 vCPU-minutes."]}}